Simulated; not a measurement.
{"material": "amorphous SiO₂/largely crystalline HfO₂ with an oxide layer of 50% C and 50% Ca", "family": "dipole layers between amorphous silica and largely crystalline hafnia", "design": {"dopant": "C", "codopant": "Ca", "share": 50}, "added_cations_1e14_per_cm2": {"C": 3.63, "Ca": 3.63}, "method": "Learned potentials made this structure. NEP89 quenched the two films, and PET-MAD relaxed them, and then, with every mass set to 25 u, melted the middle of the stack at 5000 K, held it at 3200 K for 4.5 ps, cooled it to 1400 K in 9 ps and then to 100 K, and relaxed it. r²SCAN at 500 eV (PAW, Γ point, dipole correction) then relaxed it for up to 12 steps, towards 0.12 eV/Å. Atoms tagged 0 stayed where the potentials put them, and those tagged 2 moved as one body. The undoped stacks' and crystalline oxides' values were calculated beforehand in the DFT code, with the same PAW files. A threshold shift is the vacuum step of a blank, which is the same stack with a layer of HfO₂, less this stack's. In trials with C alone, no chain of bonds joined the silica to the hafnia in 12 of 16 cells. The shift of such a cell is that of two separate faces with the oxide between them, and not of a bonded gate stack. About half of the carbon was free CO₂.", "check_against_measurements": "This method missed its check: for six elements, differences between mean shifts were 0.32 V off, where 0.25 was allowed and predicting no change gives 0.44. That supports a large change's direction, and not its size. The other quantities are unchecked. No measured shift was compared for C. No measured shift was compared for Ca.", "limits": "There is no silicon channel, gate metal or fixed charge, and the layer was put at the interface by hand. The potentials have no explicit long-range electrostatics. PET-MAD's energies favour large dipoles more than r²SCAN's do, so it probably exaggerates differences between layers. The slab's free faces can set its gap. The melt's height is fixed by an assumed volume for each oxide, which the added thickness mostly repeats.", "note": "This is one small glass. Its step scatters from glass to glass by 0.6 to 1.2 V, depending on the layer, so only the mean of many is a prediction. A state's shares are as the DFT code divides it among the atoms, and another division would give other shares.", "zero_of_the_shifts": "The blank only adds HfO₂ to HfO₂, which should shift nothing, yet its vacuum step lies 0.26 ± 0.05 V from that of the stack with no layer, for an unknown cause. So the zero of these shifts is unsure by about that much, and those from the blank were mostly more negative than the measured ones.", "threshold_shift_of_all_cells_V": {"mean": -0.777, "standard_error": 0.092, "cells": 124, "mean_from_the_stack_with_no_layer": -0.517}, "left_out_of_the_mean_because": "the gap was under 0.2 eV", "r2SCAN": {"vacuum_step_hafnia_less_silica_eV": -4.022, "slab_gap_eV": 0.072, "highest_filled_state_shares": {"O": 0.94, "Si": 0.06, "Hf": 0.0, "C": 0.0, "Ca": 0.0}, "lowest_empty_state_shares": {"O": 0.45, "Si": 0.0, "Hf": 0.52, "C": 0.01, "Ca": 0.02}, "threshold_shift_V": 1.636, "largest_force_left_eV_per_angstrom": 0.232, "dopants": {"C": {"effective_coordination_number": 2.47, "oxygen_bond_angstrom": 1.222, "share_of_its_oxygens_on_Si": 0.0, "share_of_its_oxygens_on_Hf": 0.3}, "Ca": {"effective_coordination_number": 5.27, "oxygen_bond_angstrom": 2.405, "share_of_its_oxygens_on_Si": 0.21, "share_of_its_oxygens_on_Hf": 0.63}}, "Si_O_Si_bridges": 46, "oxygens_on_one_Si": 4, "O_O_bonds": 0}, "structure_from_the_learned_potentials": {"cell_angstrom": [10.5, 10.5, 30.0], "elements": "O Si Si Si O O O Si O O O Si Si O Si O Si Si Si O Si O O Si O O O Si Si O O O O O Si O O Si O O Si O O O O Si O O Si O O O O Si O Si O O O Si Si O O Si O O O O O O O O Hf O O Hf O O O O Hf O O Hf Hf O Hf O O O Hf O Hf O O O O O Hf O Hf O O O Hf O O Hf O O Hf Hf O O Hf O O O O Hf Hf O O O O Hf O Hf O O Hf O O O Hf O O O Hf O Hf O O Hf O O O O C Ca O O C Ca O O C O O Ca Ca C O O", "tags": "11100011111001000110111001011001110001011000001100101011000001110010000121212211121221122211111221212111221211112122221122111122221211222222112111111111111111111111", "positions_angstrom": [[3.853, 2.47, 12.576], [4.21, 3.831, 11.766], [6.368, 7.426, 9.443], [1.159, 3.825, 6.278], [6.919, 7.622, 6.293], [6.469, 1.469, 6.515], [10.064, 4.216, 10.255], [8.888, 3.633, 11.219], [9.898, 0.193, 13.472], [8.059, 0.492, 11.514], [5.542, 8.596, 10.224], [8.874, 3.632, 6.603], [10.361, 4.846, 8.778], [1.526, 9.108, 13.268], [3.841, 4.795, 6.081], [1.033, 4.197, 7.864], [7.846, 0.888, 7.192], [7.313, 1.222, 10.229], [5.274, 9.993, 9.354], [4.77, 3.497, 5.682], [6.677, 5.427, 11.809], [0.043, 0.662, 10.852], [1.73, 1.232, 13.507], [8.081, 8.376, 7.177], [1.217, 0.791, 8.514], [8.175, 4.841, 12.081], [1.856, 8.238, 7.695], [2.648, 9.121, 12.072], [0.816, 10.275, 9.747], [8.982, 2.022, 6.896], [10.392, 9.069, 9.147], [5.806, 4.058, 11.835], [5.971, 9.974, 7.948], [5.824, 6.426, 12.818], [2.26, 1.358, 7.412], [3.602, 4.779, 7.68], [3.718, 9.927, 8.905], [9.526, 0.96, 12.064], [2.317, 4.683, 5.489], [7.767, 2.79, 10.364], [3.344, 1.167, 13.367], [7.567, 8.204, 8.736], [1.594, 2.268, 6.263], [10.159, 4.002, 5.651], [4.715, 6.122, 5.76], [6.066, 3.047, 6.565], [3.53, 5.112, 12.521], [5.734, 0.785, 10.3], [0.318, 7.854, 8.171], [0.245, 6.421, 8.944], [1.956, 9.512, 10.678], [8.157, 9.908, 6.636], [3.895, 0.846, 14.88], [4.162, 3.597, 8.623], [9.514, 2.574, 12.292], [4.162, 6.532, 13.018], [7.372, 3.883, 6.041], [3.384, 2.216, 8.224], [7.768, 0.681, 8.778], [3.17, 9.232, 7.528], [5.41, 7.195, 6.77], [3.853, 3.835, 10.195], [6.821, 6.258, 10.455], [0.911, 10.41, 14.063], [5.585, 6.609, 8.284], [2.811, 0.039, 6.635], [3.744, 10.272, 12.568], [9.612, 7.793, 7.05], [8.996, 4.578, 7.926], [4.389, 8.449, 6.838], [5.712, 3.369, 8.137], [3.482, 7.728, 12.118], [4.194, 0.086, 24.082], [1.26, 2.295, 16.938], [5.666, 0.087, 22.698], [2.908, 0.062, 20.408], [2.901, 8.844, 24.455], [8.186, 7.085, 22.503], [4.228, 1.758, 20.429], [9.338, 8.997, 19.884], [0.66, 2.045, 19.047], [8.19, 3.586, 22.504], [9.445, 1.476, 19.947], [4.194, 3.587, 24.085], [6.778, 5.339, 22.989], [4.214, 9.076, 19.926], [0.487, 5.348, 19.332], [5.661, 7.088, 22.695], [0.095, 1.836, 24.506], [0.094, 8.838, 24.508], [5.668, 2.007, 19.04], [9.56, 5.351, 20.754], [8.397, 3.568, 20.363], [4.39, 1.406, 17.675], [9.591, 6.624, 18.549], [2.941, 0.088, 22.497], [5.342, 8.835, 24.51], [1.816, 8.842, 20.801], [9.446, 3.586, 24.086], [4.349, 5.485, 20.673], [1.528, 5.341, 22.983], [3.991, 9.347, 16.978], [1.835, 3.718, 19.067], [1.804, 6.862, 18.76], [1.531, 1.839, 22.982], [0.41, 7.09, 22.692], [7.121, 3.64, 18.754], [6.781, 1.837, 22.99], [1.675, 1.801, 20.809], [0.511, 4.412, 16.602], [5.457, 8.716, 18.368], [8.4, 7.177, 20.296], [5.666, 3.588, 22.698], [6.889, 7.24, 18.95], [1.53, 8.839, 22.981], [0.415, 0.088, 22.692], [0.092, 5.338, 24.508], [5.339, 5.338, 24.511], [1.214, 10.232, 15.642], [3.281, 3.716, 20.437], [9.444, 7.087, 24.085], [8.192, 0.081, 22.505], [7.065, 5.284, 20.78], [9.813, 3.673, 18.833], [4.603, 3.8, 18.846], [8.03, 10.466, 20.372], [2.939, 3.589, 22.501], [9.449, 0.085, 24.084], [8.152, 5.339, 24.459], [8.155, 1.839, 24.46], [2.924, 0.553, 16.703], [2.899, 5.343, 24.454], [7.043, 8.789, 20.953], [7.017, 1.896, 20.796], [6.779, 8.837, 22.988], [2.934, 7.096, 22.499], [0.413, 3.589, 22.693], [2.902, 1.84, 24.454], [4.191, 7.089, 24.083], [5.342, 1.837, 24.511], [3.103, 7.144, 20.283], [1.77, 0.263, 18.608], [8.152, 8.836, 24.461], [5.8, 5.43, 19.189], [6.586, 0.016, 18.834], [2.635, 3.886, 16.204], [6.18, 5.641, 16.924], [5.21, 3.894, 14.9], [1.478, 3.575, 16.559], [3.688, 5.879, 16.52], [6.093, 7.845, 16.452], [3.948, 6.927, 14.564], [6.307, 3.66, 15.157], [0.482, 8.62, 18.475], [7.001, 9.176, 13.873], [7.888, 6.632, 15.898], [6.762, 6.719, 16.408], [4.399, 6.892, 18.574], [8.682, 7.926, 12.885], [4.796, 9.047, 14.816], [8.764, 4.81, 17.042], [7.849, 8.547, 13.373], [7.414, 3.407, 15.421], [1.839, 5.424, 20.898]]}, "structure_after_r2SCAN": {"cell_angstrom": [10.5, 10.5, 30.0], "elements": "O Si Si Si O O O Si O O O Si Si O Si O Si Si Si O Si O O Si O O O Si Si O O O O O Si O O Si O O Si O O O O Si O O Si O O O O Si O Si O O O Si Si O O Si O O O O O O O O Hf O O Hf O O O O Hf O O Hf Hf O Hf O O O Hf O Hf O O O O O Hf O Hf O O O Hf O O Hf O O Hf Hf O O Hf O O O O Hf Hf O O O O Hf O Hf O O Hf O O O Hf O O O Hf O Hf O O Hf O O O O C Ca O O C Ca O O C O O Ca Ca C O O", "tags": "11100011111001000110111001011001110001011000001100101011000001110010000121212211121221122211111221212111221211112122221122111122221211222222112111111111111111111111", "positions_angstrom": [[3.724, 2.587, 12.335], [4.187, 3.967, 11.674], [6.346, 7.466, 9.421], [1.159, 3.825, 6.278], [6.919, 7.622, 6.293], [6.469, 1.469, 6.515], [10.068, 4.232, 10.267], [8.87, 3.66, 11.201], [9.905, 0.23, 13.411], [8.058, 0.543, 11.474], [5.547, 8.632, 10.228], [8.874, 3.632, 6.603], [10.361, 4.846, 8.778], [1.608, 9.186, 13.272], [3.841, 4.795, 6.081], [1.033, 4.197, 7.864], [7.846, 0.888, 7.192], [7.283, 1.254, 10.177], [5.3, 10.009, 9.257], [4.77, 3.497, 5.682], [6.68, 5.467, 11.789], [0.088, 0.688, 10.849], [1.764, 1.312, 13.521], [8.081, 8.376, 7.177], [1.217, 0.791, 8.514], [8.166, 4.864, 12.096], [1.856, 8.238, 7.695], [2.646, 9.155, 11.981], [0.796, 10.278, 9.711], [8.982, 2.022, 6.896], [10.392, 9.069, 9.147], [5.78, 4.113, 11.828], [5.987, 9.935, 7.896], [5.838, 6.438, 12.849], [2.26, 1.358, 7.412], [3.602, 4.779, 7.68], [3.718, 9.927, 8.905], [9.517, 1.002, 12.0], [2.317, 4.683, 5.489], [7.738, 2.831, 10.372], [3.344, 1.285, 13.122], [7.567, 8.204, 8.736], [1.594, 2.268, 6.263], [10.159, 4.002, 5.651], [4.715, 6.122, 5.76], [6.066, 3.047, 6.565], [3.507, 5.206, 12.485], [5.718, 0.811, 10.27], [0.318, 7.854, 8.171], [0.245, 6.421, 8.944], [1.892, 9.435, 10.629], [8.157, 9.908, 6.636], [4.078, 1.091, 14.556], [4.162, 3.597, 8.623], [9.51, 2.606, 12.282], [4.189, 6.577, 13.011], [7.372, 3.883, 6.041], [3.384, 2.216, 8.224], [7.768, 0.681, 8.778], [3.17, 9.232, 7.528], [5.41, 7.195, 6.77], [3.825, 4.002, 10.135], [6.797, 6.293, 10.453], [0.904, 10.483, 13.984], [5.585, 6.609, 8.284], [2.811, 0.039, 6.635], [3.684, 10.384, 12.363], [9.612, 7.793, 7.05], [8.996, 4.578, 7.926], [4.389, 8.449, 6.838], [5.712, 3.369, 8.137], [3.556, 7.833, 12.165], [4.307, 0.766, 23.512], [1.006, 2.615, 16.401], [5.779, 0.768, 22.127], [3.049, 0.724, 19.82], [3.014, 9.524, 23.884], [8.299, 7.766, 21.933], [4.367, 2.495, 20.003], [9.423, 9.676, 19.203], [0.714, 2.68, 18.534], [8.302, 4.267, 21.934], [9.522, 2.209, 19.475], [4.307, 4.267, 23.515], [6.891, 6.02, 22.418], [4.347, 9.714, 19.446], [0.562, 6.016, 18.801], [5.774, 7.768, 22.125], [0.208, 2.516, 23.935], [0.207, 9.518, 23.937], [5.748, 2.64, 18.56], [9.655, 6.042, 20.208], [8.48, 4.232, 19.788], [4.272, 1.878, 17.457], [9.68, 7.234, 17.924], [3.053, 0.768, 21.926], [5.455, 9.516, 23.94], [1.961, 9.524, 20.277], [9.559, 4.267, 23.515], [4.437, 6.097, 20.116], [1.64, 6.021, 22.413], [3.988, 9.912, 16.589], [1.931, 4.383, 18.39], [1.874, 7.511, 18.223], [1.644, 2.519, 22.412], [0.523, 7.77, 22.122], [7.165, 4.248, 18.246], [6.894, 2.517, 22.42], [1.809, 2.542, 20.246], [0.769, 4.784, 15.802], [5.495, 9.343, 17.809], [8.501, 7.865, 19.696], [5.779, 4.268, 22.128], [6.98, 7.875, 18.416], [1.643, 9.52, 22.41], [0.528, 0.769, 22.121], [0.205, 6.018, 23.938], [5.452, 6.018, 23.941], [1.145, 10.369, 15.59], [3.344, 4.364, 19.857], [9.557, 7.768, 23.514], [8.305, 0.761, 21.934], [7.172, 5.95, 20.225], [9.897, 4.359, 18.24], [4.64, 4.458, 18.198], [8.137, 11.121, 19.779], [3.051, 4.27, 21.931], [9.562, 0.765, 23.514], [8.265, 6.02, 23.888], [8.268, 2.52, 23.889], [2.942, 1.162, 16.236], [3.011, 6.023, 23.884], [7.182, 9.462, 20.387], [7.105, 2.553, 20.251], [6.892, 9.518, 22.418], [3.047, 7.777, 21.928], [0.526, 4.27, 22.122], [3.015, 2.52, 23.883], [4.304, 7.769, 23.513], [5.455, 2.517, 23.94], [3.197, 7.818, 19.723], [1.789, 0.893, 18.174], [8.265, 9.517, 23.891], [5.902, 6.081, 18.64], [6.678, 0.707, 18.286], [2.706, 3.677, 15.543], [6.303, 6.2, 16.445], [5.441, 3.845, 14.826], [1.479, 3.746, 15.874], [3.533, 5.78, 16.338], [6.165, 8.41, 15.974], [3.921, 6.957, 14.549], [6.585, 3.812, 14.946], [0.554, 9.278, 17.654], [6.601, 9.385, 13.258], [7.904, 7.198, 15.281], [6.814, 7.275, 15.88], [4.482, 7.528, 18.069], [8.318, 8.216, 12.225], [4.573, 9.206, 14.467], [9.007, 5.481, 16.321], [7.46, 8.806, 12.714], [7.739, 3.752, 15.096], [1.936, 6.053, 20.336]]}, "run_times": ["melt and quench of 2 cells with the learned potential PET-MAD, 64 runs (164 atoms): 2,156 to 4,932 s each on 4 vCPUs (AMD EPYC, Intel Xeon).", "r²SCAN relaxation, 125 runs (164 atoms): 141 to 1,114 s each on 16 vCPUs (AMD EPYC, Intel Xeon).", "HSE06 single point, 4 runs (164 atoms): 451 to 696 s each on 16 vCPUs (AMD EPYC)."]}